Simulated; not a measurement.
{"formula": "Mg8Pd2Pt", "space_group": "Immm", "property": "Bader charges", "method": {"name": "r²SCAN, with Bader's analysis of the density", "program": "our DFT code", "known_error": "In our tests on over 100 crystals, our DFT code's and VASP's mean charges of an element differed by 0.01 e in the median, and by about 0.3 e at most, in perchlorates, where our DFT code's match a calculation with all the electrons."}, "notes": ["Sites are numbered by element in the order of the structure's list, and are given only where an element's atoms differ by 0.05 e or more.", "A Bader charge is not an oxidation state: in a salt it's usually smaller, and in an alloy it also counts how the atoms share the space.", "Our own script averages the atoms' charges, and gives any maximum of the density on a bond between two like atoms of a non-metal or metalloid to those atoms.", "Electrons between the atoms, as in an electride, count as an atom's unless the density has a maximum there.", "The values leave out spin–orbit coupling."], "values": {"mean_charges_e": {"Mg": 1.47, "Pd": -3.63, "Pt": -4.47}, "charges_of_unlike_sites_e": {"Mg1": 1.42, "Mg2": 1.48, "Mg3": 1.48}, "mean_basin_volumes_Å3": {"Mg": 7.1, "Pd": 46.1, "Pt": 52.0}}, "structure": {"cell": {"a": 4.401, "b": 7.249, "c": 12.588}, "sites": [["Mg", "4g", 0, 0.3053, 0], ["Mg", "4i", 0, 0, 0.1432], ["Mg", "8l", 0, 0.2208, 0.3442], ["Pd", "4j", 0.5, 0, 0.3081], ["Pt", "2b", 0, 0.5, 0.5]], "relaxed_in": "r²SCAN", "starting_structure": "a calculated one from the Alexandria database"}, "ground_state": {"method": "r²SCAN", "program": "our DFT code", "energy_above_hull_meV_per_atom": 32, "magnetic_order": "none"}, "run_times": {"this_property": ["Our DFT code, r²SCAN single point with Bader charges (11 atoms, 480 k-points): 31 s on 4 vCPUs (AMD EPYC)."]}}